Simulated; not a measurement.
{"formula": "Li2BaCl4", "space_group": "I-42d", "property": "Bader charges", "method": {"name": "r²SCAN+rVV10, with Bader's analysis of the density", "program": "our DFT code", "known_error": "In our tests on over 100 crystals, our DFT code's and VASP's mean charges of an element differed by 0.01 e in the median, and by about 0.3 e at most, in perchlorates, where our DFT code's match a calculation with all the electrons."}, "notes": ["A Bader charge is not an oxidation state: in a salt it's usually smaller, and in an alloy it also counts how the atoms share the space.", "Our own script averages the atoms' charges, and gives any maximum of the density on a bond between two like atoms of a non-metal or metalloid to those atoms.", "The remaining notes are on the crystal's structure and ground state.", "The gap of a halide in r²SCAN+rVV10 is typically 25 to 35% too narrow, by our tests."], "values": {"mean_charges_e": {"Li": 0.9, "Ba": 1.61, "Cl": -0.85}, "mean_basin_volumes_Å3": {"Li": 3.7, "Ba": 25.8, "Cl": 35.1}}, "structure": {"cell": {"a": 9.557, "c": 7.676}, "sites": [["Li", "8d", 0.4378, 0.25, 0.125], ["Ba", "4a", 0, 0, 0], ["Cl", "16e", 0.0422, 0.6929, 0.9036]], "relaxed_in": "r²SCAN+rVV10", "starting_structure": "a calculated one from the Alexandria database"}, "ground_state": {"method": "r²SCAN+rVV10", "program": "our DFT code", "energy_above_hull_meV_per_atom": 66, "magnetic_order": "none"}, "run_times": {"this_property": ["Our DFT code, r²SCAN+rVV10 single point with Bader charges (14 atoms, 5×5×5 k-mesh): 28 s on 4 vCPUs (Intel Xeon)."]}}